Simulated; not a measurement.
{"formula": "Ca3Ag(CO3)4", "space_group": "C2", "property": "magnetic ground state among collinear orders", "method": {"name": "r²SCAN", "program": "dft", "known_error": "On oxides and halides that come out as metals without a U in our tests, it told rightly whether a magnet has a net moment or is an antiferromagnet in 25 of 44, and gave moments to 32 of 38 that have no magnetic order. Its competing phases and elements may have used one too. Put on one zero, their energies agreed within 0.13 meV per atom in nine of ten, but about one magnetic run in fifty ended in another state."}, "notes": ["The moments are spins alone, and a site's is that within a sphere whose radius is about 0.4 of its atom's shortest bond.", "A label such as O7 counts that element's sites, in the structure's order.", "Without a U, r²SCAN can turn an insulating oxide or halide with moments into a metal.", "r²SCAN can give a metal moments that are too large, or that the real one lacks, and can choose the wrong order."], "caution": "Some of these results are doubtful; see the notes after them.", "structure": {"cell": {"a": 8.142, "b": 10.087, "c": 6.53, "beta": 109.71}, "sites": [["Ag", "2a", 0, 0, 0], ["Ca", "2a", 0, 0.4932, 0], ["Ca", "4c", 0.2382, 0.7807, 0.5257], ["C", "2b", 0, 0.0414, 0.5], ["C", "2b", 0, 0.5172, 0.5], ["C", "4c", 0.2407, 0.7509, 0.0216], ["O", "2b", 0, 0.6442, 0.5], ["O", "2b", 0, 0.9147, 0.5], ["O", "4c", 0.0593, 0.4534, 0.3699], ["O", "4c", 0.0704, 0.1049, 0.3809], ["O", "4c", 0.173, 0.8104, 0.1495], ["O", "4c", 0.1988, 0.3177, 0.1016], ["O", "4c", 0.2436, 0.6237, 0.0216]], "relaxed_in": "r²SCAN", "starting_structure": "a calculated one from the Alexandria database"}, "values": {"magnetic_order": "ferromagnetic", "kind_of_order_is_decided_in_this_method": true, "net_moment_μB_per_formula_unit": 1.0, "magnetisation_T": 0.046, "site_moments_μB": {"Ag": 0.27, "O7": 0.07, "O5": 0.09, "O4": 0.06}, "spin_polarisation_at_fermi_level_percent": -100, "whole_band_gap_of_the_insulating_spin_eV": 4.69, "list_of_orders": [{"order": "parallel spins", "energy_meV_per_magnetic_atom": 0}, {"order": "spins opposed in none of the Ag–Ag pairs at 6.48 Å and all at 6.53 Å", "energy_meV_per_magnetic_atom": 18.5}, {"order": "spins opposed in half of the Ag–Ag pairs at 6.48 Å and none at 6.53 Å", "energy_meV_per_magnetic_atom": 22}, {"order": "spins opposed in all of the Ag–Ag pairs at 6.48 Å and none at 6.53 Å", "energy_meV_per_magnetic_atom": 47}]}, "ground_state": {"method": "r²SCAN", "program": "dft", "energy_above_hull_meV_per_atom": 43}, "notes_on_the_results": {"notes": ["By their coarse meshes of k-points, the list's energies can be several meV off.", "The polarisation is averaged over about 0.1 eV, and is negative since it favours the minority spin.", "The crystal's relaxation began in space group R32 with 20 atoms in the primitive cell, and didn't keep that symmetry.", "This is the lowest state found from 13 collinear starts. The list's distances and energies, per Ag, are from rougher runs with fewer k-points, on one structure close to the final one. With the two compared states relaxed and with the full k-points, the best other state lies 15.6 meV per Ag higher. The list leaves out further states, from +52 up.", "The starting structure's symmetry leaves electrons in a partly filled degenerate level, so strains that split it were tried too, and led to this state.", "It is a half-metal, with its gap in the majority spin."]}}